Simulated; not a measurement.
{"formula": "La2CuSn2", "space_group": "C2/m", "property": "relaxed structure and formation energy", "method": {"name": "r²SCAN", "program": "dft", "known_error": "On alloys and other crystals with few anions or none in our tests, it missed measured formation enthalpies by 0.05 eV per atom and volumes by 1.5% on average. Its competing phases and elements may have used any of our builds. Put on one zero, their energies agreed within 0.13 meV per atom in nine of ten, but about one magnetic run in fifty ended in another state."}, "notes": ["DFT took every step of the relaxation. No distortion of lower symmetry was looked for, except any that an order of spins or orbitals brings, so the crystal may be unstable against one.", "The values with spin–orbit coupling rest on a further run, with no atom moved and the spins started along c. All the others leave it out.", "The hull is built from a list of measured and predicted phases of these elements, in the same method. Most of those were relaxed by a learned potential and then loosely by DFT, which in a few left the potential's cell as it was.", "In our tests the cohesive energies of 22 transition metals missed by 0.4 eV per atom on average, and a compound carries its elements' errors in proportion.", "The states at the Fermi level are averaged over about 0.1 eV.", "A label such as La1 counts that element's sites, in the structure's order.", "The formation energy is relative to double hcp La, fcc Cu and grey Sn.", "r²SCAN puts grey tin, the reference for Sn, about 0.1 eV per atom too far below white tin, the metal (against the real difference in Mehl et al., arXiv:2010.07168). So a metal's formation energy can be about 0.1 eV too high for each Sn atom, as our fit to measured intermetallics also finds, with a wide scatter. That changes its energy above the hull only where elemental Sn is a competing phase.", "r²SCAN can give a metal moments that are too large, or that the real one lacks, and can choose the wrong order."], "caution": "Some of these results are doubtful; see the notes after them.", "structure": {"cell": {"a": 11.547, "b": 4.695, "c": 11.443, "beta": 118.57}, "sites": [["La", "4i", 0.0112, 0, 0.3337], ["La", "4i", 0.1879, 0, 0.1032], ["Cu", "4i", 0.2774, 0, 0.6465], ["Sn", "4i", 0.3476, 0, 0.4364], ["Sn", "4i", 0.4897, 0, 0.1256]], "relaxed_in": "r²SCAN", "before_relaxation": {"source": "a calculated one from the Alexandria database", "space_group": "C2/m", "cell": {"a": 11.56, "b": 4.695, "c": 11.449, "beta": 118.2}, "sites": [["La", "4i", 0.0103, 0, 0.3347], ["La", "4i", 0.1859, 0, 0.1055], ["Cu", "4i", 0.2815, 0, 0.6504], ["Sn", "4i", 0.3455, 0, 0.4354], ["Sn", "4i", 0.4834, 0, 0.1237]]}}, "values": {"formation_energy_eV_per_atom": -0.732, "energy_above_hull_meV_per_atom": 37, "cohesive_energy_eV_per_atom": 4.39, "band_gap_eV": 0.0, "states_at_fermi_level_per_eV_per_atom": 0.34, "unenhanced_sommerfeld_coefficient_mJ_per_K2_per_mol_of_atoms": 0.8, "density_g_per_cm3": 7.06, "volume_Å3_per_atom": 27.24, "magnetic_order": "antiferromagnetic", "kind_of_order_is_decided_in_this_method": false, "net_moment_μB_per_formula_unit": 0.0, "formation_energy_with_spin_orbit_eV_per_atom": -0.734, "band_gap_with_spin_orbit_eV": 0.0, "states_at_fermi_level_with_spin_orbit_per_eV_per_atom": 0.35, "dimensions_of_bonding": 3, "is_polar": false, "nearest_neighbours_Å": {"Cu–Sn": 2.68, "La–Sn": 3.27}, "neighbours": {"La1": "7 Sn at 3.27 to 3.55 Å, 4 Cu (2 at 3.32, 1 at 3.43 and 1 at 3.45 Å) and 4 La (1 at 3.94, 1 at 4.03 and 2 at 4.12 Å)", "La2": "6 Sn (1 at 3.35, 3 at 3.37 and 2 at 3.38 Å), 2 Cu at 3.57 Å and 6 La at 3.82 to 4.12 Å", "Cu": "4 Sn (2 at 2.68, 1 at 2.71 and 1 at 2.88 Å) and 6 La at 3.32 to 3.57 Å", "Sn1": "3 Cu (2 at 2.68 and 1 at 2.88 Å), 1 Sn at 3.10 Å and 6 La at 3.31 to 3.55 Å", "Sn2": "1 Cu at 2.71 Å, 1 Sn at 3.00 Å and 7 La (2 at 3.27, 3 at 3.37 and 2 at 3.38 Å)"}, "shortest_distances_of_other_pairs_Å": {"Cu–Cu": 3.89}, "lowest_mixture_of_other_formulas": [{"formula": "LaCuSn", "space_group": "P6_3/mmc", "share_of_atoms": 0.6, "formation_energy_eV_per_atom": -0.668, "structure_is_from": "the Materials Project"}, {"formula": "LaSn", "space_group": "Cmcm", "share_of_atoms": 0.4, "formation_energy_eV_per_atom": -0.919, "structure_is_from": "the Materials Project"}], "energy_above_that_mixture_meV_per_atom": 37}, "notes_on_the_results": {"notes": ["Started from a learned potential's guess instead, DFT relaxes the crystal into another form, which isn't clearly lower.", "Another structure of this formula, one from Alexandria in space group C2/m too but with its atoms arranged differently, lies 9 meV per atom above the crystal.", "The magnetic order is undecided, since the lowest states are too close to rank with confidence."]}, "run_times": {"relaxation_and_ground_state": ["The learned potential PET-MAD, first guess at the structure, which DFT may not use (10 atoms): 14 s on 4 vCPUs (AMD EPYC).", "r²SCAN single point, 4 runs (10 atoms): from 20 s to 27 s (both of those: 40 k-points, spin-polarised) on 4 vCPUs (AMD EPYC), summing to 89 s.", "r²SCAN single point, 36 runs (spin-polarised): from 14 s (10 atoms, 196 k-points, light settings) to 1.7 min (20 atoms, 242 k-points) on 16 vCPUs (AMD EPYC), summing to 26 min.", "r²SCAN relaxation, 4 runs (spin-polarised): from 22 s (10 atoms, 64 k-points, 5 steps) to 2.4 min (20 atoms, 242 k-points, 5 steps) on 16 vCPUs (AMD EPYC), summing to 4.1 min.", "r²SCAN single point with band energies (20 atoms, 256 k-points, bands at 125 k-points, spin-polarised): 2.4 min on 16 vCPUs (AMD EPYC).", "r²SCAN single point with density of states (20 atoms, 54 k-points, 432-point k-mesh for the density of states, spin-polarised): 86 s on 16 vCPUs (AMD EPYC).", "r²SCAN+SOC single point with density of states (20 atoms, 54 k-points, 432-point k-mesh for the density of states): 4.1 min on 16 vCPUs (AMD EPYC).", "Together these used 10 vCPU-hours."]}}